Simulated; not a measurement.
{"formula": "MgIn2Ga4", "space_group": "Cmmm", "property": "optical response and colour of a metal", "method": {"name": "r²SCAN", "program": "dft", "known_error": "In our tests on 21 metals, its reflectance near 633 nm missed the measured one by 4 percentage points in the median, but by 19 to 28 in copper, TiN and AuAl₂, and in an earlier test by 38 in VN."}, "notes": ["The spectrum is that of independent particles, without local fields or spin–orbit coupling. The free electrons' damping isn't calculated, but taken as 0.1 eV. The transitions between bands are smeared by 0.1 eV, and their lifetimes, which would smooth peaks and dips, are left out.", "A reflectance is a flat surface's at normal incidence, and the colour is that of its mirror reflection in daylight. They and ε are means over polarisations. The film is free-standing and has that mean ε, and the sunlight is AM1.5G. The sphere is far smaller than the wavelength, and a value for a range is a mean over photon energy.", "The lowest plasmon is taken as the first energy at which ε₁ rises through zero with an ε₂ under 2, or under 5 if that zero is sharp. The strongest peak of energy loss can lie far higher. Over 8 eV ε₁ often grazes zero, so the plasmon can be many eV wide, and another zero could have counted. Its energy hasn't been tested against measurement."], "values": {"unscreened_plasma_energy_of_free_electrons_eV": 8.42, "least_unscreened_plasma_energy_over_polarisations_eV": 7.1, "polarisation_of_plasmon_and_onset": "along c", "lowest_plasmon_eV": 12.54, "interband_onset_eV": null, "reflectance_percent": {"450 nm": 87, "550 nm": 86, "633 nm": 87, "650 nm": 87}, "permittivity_at_633_nm": {"ε1": -44, "ε2": 25}, "interband_ε2": {"0.5 eV": 143, "0.75 eV": 119, "1 eV": 87, "1.25 eV": 63, "1.5 eV": 44, "2 eV": 22, "3 eV": 7.9, "5 eV": 1.4}, "plasmonic_quality_−ε1/ε2_at_633_nm": 1.7, "colour_CIELAB": {"L*": 94, "a*": 0, "b*": 0, "C*": 0}, "sunlight_absorbed_by_an_opaque_piece_percent": 13, "daylight_through_a_10_nm_film_percent": 11, "width_of_hyperbolic_range_eV": 0.0, "absorption_of_a_small_sphere_in_water_um2_per_um3": {"400 to 700 nm": 4.2, "700 to 1350 nm": 1.1}, "mean_interband_ε2_from_800_to_2500_nm": 88}, "structure": {"cell": {"a": 3.932, "b": 23.292, "c": 3.134}, "sites": [["Mg", "2a", 0, 0, 0], ["In", "4j", 0, 0.3018, 0.5], ["Ga", "4i", 0, 0.1235, 0], ["Ga", "4j", 0, 0.4349, 0.5]], "relaxed_in": "r²SCAN", "starting_structure": "a calculated one from the Alexandria database"}, "ground_state": {"method": "r²SCAN", "program": "dft", "energy_above_hull_meV_per_atom": 86, "magnetic_order": "none"}, "notes_on_the_results": {"notes": ["The free electrons' plasma energy is 8.42 eV (8.9 along a, 7.1 along b and 9.1 along c). The plasmon is given for light polarised along c, where the crystal conducts best. With the transitions between bands, the lowest plasmon lies at 12.54 eV, where that polarisation's ε₁ rises through zero and ε₂, with the free electrons' part, is 0.07.", "For light polarised along c, the ε₂ of the transitions between bands is already over 1 at 0.3 eV, the lowest energy that is looked at, so no onset is given. A clear window, in which it stays under 1 just above the plasmon, is looked for only where the plasmon lies under 5 eV.", "At 633 nm, depending on the polarisation, it reflects 86% along a, 84% along b and 91% along c, a contrast of 7 points.", "The absorption of a small sphere of it in water has no strong, clear peak between 0.5 and 5 eV, but rises to 44 μm² per μm³ by 5 eV. The sphere's plasmon needs ε₁ near −3.5 and a small ε₂."]}, "run_times": {"this_property": ["r²SCAN single point with independent-particle optics (7 atoms, 392 k-points, 196-point k-mesh for the optics, 90 bands, k·p interpolation between the k-points): 1.7 min on 4 vCPUs (AMD EPYC)."]}}